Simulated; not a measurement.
{"formula": "TbMoO4Cl", "space_group": "C2/m", "property": "elastic stiffness", "method": {"name": "r²SCAN, from the stresses under strains of about 1% with the atoms relaxed, at 0 K", "program": "our DFT code", "known_error": "In our tests of r²SCAN on semiconductors and insulators without moments, the bulk modulus was typically 6% from the measured one (167 crystals), and the shear modulus 4%, mostly too high (57)."}, "notes": ["The constants are the independent ones, in Voigt's notation, with x along a and y in the plane of a and b.", "The first three moduli are a polycrystal's, as Hill's means of Reuss's and Voigt's bounds, and they give the sound speeds and the Debye temperature. The hydrostatic bulk modulus is a single crystal's, in the limit of zero pressure. The minimum conductivity is Cahill's estimate of what vibrations alone would carry in the same solid fully disordered, at high temperature, and isn't the crystal's.", "An elastically stable crystal can still have unstable vibrations.", "With 4f held in the core, any softening from those electrons' order or their response to a strain is left out. In our tests on 19 such crystals of trivalent lanthanides, eight of them elements, the bulk modulus was typically 4% from the measured one.", "The remaining notes are on the crystal's structure and ground state.", "Tb is calculated as trivalent, with its 4f electrons held in the core, so their moment and levels are left out. Its PAW file is pslibrary's, regenerated with an added f projector that was set by agreement with VASP.", "Tb's filled 4f level can really lie above the anions' bands, and narrow the gap greatly.", "The gap in r²SCAN is usually too narrow, unless a real 4f level lies inside it."], "caution": "Some of these results are doubtful; see the notes after them.", "values": {"bulk_modulus_GPa": 79.8, "shear_modulus_GPa": 23.0, "young_modulus_GPa": 63.0, "poisson_ratio": 0.37, "elastically_stable": true, "elastic_constants_GPa": {"C11": 150, "C12": 42.6, "C13": 67.8, "C22": 164, "C23": 29.4, "C33": 129, "C44": 15.0, "C55": 35.9, "C66": 6.0, "C15": 9.6, "C25": -4.1, "C35": -5.0, "C46": 3.6}, "density_g_per_cm3": 4.83, "hydrostatic_bulk_modulus_GPa": 79.3, "bulk_modulus_bounds_GPa": [79.3, 80.3], "shear_modulus_bounds_GPa": [14.5, 31.6], "universal_anisotropy_index": 5.9, "bulk_over_shear_modulus": 3.47, "young_moduli_along_x_y_z_GPa": [105, 149, 95.8], "linear_compressibilities_along_x_y_z_per_TPa": [3.07, 4.4, 5.13], "longitudinal_sound_speed_km_per_s": 4.78, "transverse_sound_speed_km_per_s": 2.18, "mean_sound_speed_km_per_s": 2.46, "debye_temperature_K": 283, "minimum_lattice_thermal_conductivity_W_per_m_K": 0.76}, "structure": {"cell": {"a": 10.259, "b": 7.26, "c": 6.842, "beta": 107.14}, "sites": [["Tb", "4i", 0.2229, 0, 0.1109], ["Mo", "4i", 0.3626, 0, 0.7317], ["O", "4i", 0.2951, 0, 0.4667], ["O", "4i", 0.4592, 0, 0.2017], ["O", "8j", 0.199, 0.3114, 0.1525], ["Cl", "4i", 0.0095, 0, 0.7632]], "relaxed_in": "r²SCAN", "starting_structure": "a calculated one from the Materials Project"}, "ground_state": {"method": "r²SCAN", "program": "our DFT code", "energy_above_hull_meV_per_atom": 0, "magnetic_order_without_4f_moments": "none"}, "notes_on_the_results": {"notes": ["The crystal is so anisotropic that its polycrystal's shear modulus, and what follows from that, is only a rough guide."]}, "run_times": {"this_property": ["Our DFT code, r²SCAN relaxation in a fixed cell for the elastic constants, 9 runs (14 atoms, 84 k-points): from 12 s (3 steps) to 33 s (6 steps) on 16 vCPUs, summing to 2.8 min."]}}